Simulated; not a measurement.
{"formula": "Hf3AuIn2", "space_group": "P4/mmm", "property": "optical response and colour of a metal", "method": {"name": "r²SCAN", "program": "dft", "known_error": "In our tests on 21 metals, its reflectance near 633 nm missed the measured one by 4 percentage points in the median, but by 19 to 28 in copper, TiN and AuAl₂, and in an earlier test by 38 in VN."}, "notes": ["The spectrum is that of independent particles, without local fields or spin–orbit coupling. The free electrons' damping isn't calculated, but taken as 0.1 eV. The transitions between bands are smeared by 0.1 eV, and their lifetimes, which would smooth peaks and dips, are left out.", "A reflectance is a flat surface's at normal incidence, and the colour is that of its mirror reflection in daylight. They and ε are means over polarisations. The film is free-standing and has that mean ε, and the sunlight is AM1.5G. The sphere is far smaller than the wavelength, and a value for a range is a mean over photon energy.", "The lowest plasmon is taken as the first energy at which ε₁ rises through zero with an ε₂ under 2, or under 5 if that zero is sharp. The strongest peak of energy loss can lie far higher. Over 8 eV ε₁ often grazes zero, so the plasmon can be many eV wide, and another zero could have counted. Its energy hasn't been tested against measurement."], "values": {"unscreened_plasma_energy_of_free_electrons_eV": 4.49, "least_unscreened_plasma_energy_over_polarisations_eV": 3.98, "polarisation_of_plasmon_and_onset": "across c", "lowest_plasmon_eV": 13.85, "interband_onset_eV": null, "reflectance_percent": {"450 nm": 45, "550 nm": 44, "633 nm": 48, "650 nm": 50}, "permittivity_at_633_nm": {"ε1": -0.43, "ε2": 13}, "interband_ε2": {"0.5 eV": 50, "0.75 eV": 54, "1 eV": 39, "1.25 eV": 29, "1.5 eV": 21, "2 eV": 13, "3 eV": 14, "5 eV": 12}, "plasmonic_quality_−ε1/ε2_at_633_nm": 0.03, "colour_CIELAB": {"L*": 73, "a*": 2, "b*": 0, "C*": 2}, "sunlight_absorbed_by_an_opaque_piece_percent": 43, "daylight_through_a_10_nm_film_percent": 32, "width_of_hyperbolic_range_eV": 0.0, "absorption_of_a_small_sphere_in_water_um2_per_um3": {"400 to 700 nm": 16, "700 to 1350 nm": 5.8}, "mean_interband_ε2_from_800_to_2500_nm": 39}, "structure": {"cell": {"a": 3.099, "c": 12.836}, "sites": [["Hf", "1a", 0, 0, 0], ["Hf", "2g", 0, 0, 0.3464], ["Au", "1d", 0.5, 0.5, 0.5], ["In", "2h", 0.5, 0.5, 0.1733]], "relaxed_in": "r²SCAN", "starting_structure": "a calculated one from the Alexandria database"}, "ground_state": {"method": "r²SCAN", "program": "dft", "energy_above_hull_meV_per_atom": 43, "magnetic_order": "none"}, "notes_on_the_results": {"notes": ["The free electrons' plasma energy is 4.49 eV (4.7 across c and 4.0 along c). The plasmon is given for light polarised across c, where the crystal conducts best. That polarisation's ε₁ first rises through zero at 2.03 eV, but with an ε₂ of 13 that is too damped to count as a plasmon. The lowest zero that is sharp, or has little loss, is the plasmon at 13.85 eV.", "Up to 8 eV, the mean ε₂ of the transitions between bands has a local peak of 56 at 0.7 eV. For light polarised across c, the ε₂ of the transitions between bands is already over 1 at 0.3 eV, the lowest energy that is looked at, so no onset is given. A clear window, in which it stays under 1 just above the plasmon, is looked for only where the plasmon lies under 5 eV.", "At 633 nm, by axis, ε is −1.4 + 13i across c and 1.4 + 14i along c. Depending on the polarisation, it reflects 49% across c and 46% along c, a contrast of 3 points.", "The absorption of a small sphere of it in water has no strong, clear peak between 0.5 and 5 eV, but rises to 43 μm² per μm³ by 5 eV. The sphere's plasmon needs ε₁ near −3.5 and a small ε₂.", "From 4.85 eV to 6.56 eV, ε₁ is negative for one polarisation and positive for another, and that is the widest of several such stretches. But to count as hyperbolic it has to be larger in size than ε₂ in both, and no such range is 0.05 eV wide. Within that stretch it comes nearest at 5.96 eV, where ε is −4.3 + 7.9i across c and 1.7 + 8.2i along c."]}, "run_times": {"this_property": ["r²SCAN single point with independent-particle optics (6 atoms, 484 k-points, 242-point k-mesh for the optics, 115 bands, k·p interpolation between the k-points): 61 s on 4 vCPUs (AMD EPYC)."]}}